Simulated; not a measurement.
{"formula": "La2Ni4InSn3", "space_group": "P-4m2", "property": "plasma frequency and Fermi velocity", "method": {"name": "r²SCAN", "program": "The DFT code and BoltzTraP2 26.3.1", "known_error": "In our tests on 28 metals, its plasma frequencies missed the measured ones by 13% in the median and were mostly too high, most of all in the magnets Fe and FeSn, at 1.7 and 2.6 times the measured."}, "notes": ["BoltzTraP2 interpolated the bands from 252 irreducible k-points. The sums over the Fermi surface are at 300 K, without spin–orbit coupling. The plasma frequency is Drude's, unscreened. All electrons are taken to have one mean free path λ, which isn't calculated. Correlations that make electrons heavier are left out."], "values": {"plasma_frequency_eV": 4.01, "rms_fermi_velocity_1e5_m_per_s": 4.16, "resistivity_times_mean_free_path_1e-16_ohm_m2": 14.0, "lowest_plasma_frequency_eV": 3.18, "highest_plasma_frequency_eV": 4.36, "resistivity_times_mean_free_path_along_best_axis_1e-16_ohm_m2": 11.6, "resistivity_times_mean_free_path_along_worst_axis_1e-16_ohm_m2": 24.2}, "structure": {"cell": {"a": 4.46, "c": 10.227}, "sites": [["La", "2g", 0, 0.5, 0.2394], ["Ni", "1a", 0, 0, 0], ["Ni", "1b", 0.5, 0.5, 0], ["Ni", "2g", 0, 0.5, 0.6311], ["In", "1c", 0.5, 0.5, 0.5], ["Sn", "1d", 0, 0, 0.5], ["Sn", "2g", 0, 0.5, 0.877]], "relaxed_in": "r²SCAN", "starting_structure": "a calculated one from the Alexandria database"}, "ground_state": {"method": "r²SCAN", "program": "dft", "energy_above_hull_meV_per_atom": 0, "magnetic_order": "none"}, "notes_on_the_results": {"notes": ["The plasma frequency is 4.36 eV in the ab plane and 3.18 along c, with a root mean square of 4.01. On their own k-mesh, these sums have 0.72 states per eV and atom at the Fermi level.", "The resistivity times λ is 11.6 × 10⁻¹⁶ Ω m² in the ab plane and 24.2 along c, with a harmonic mean of 14.0."]}, "run_times": {"this_property": ["r²SCAN single point with band energies (10 atoms, 256 k-points, bands at 50 k-points): 37 s on 4 vCPUs (AMD EPYC).", "r²SCAN single point with band energies, 4 runs (10 atoms, 256 k-points): from 17 s (bands at 115 k-points) to 40 s (bands at 320 k-points) on 16 vCPUs (AMD EPYC), summing to 1.9 min.", "BoltzTraP2, band interpolation and Boltzmann transport, 3 runs (10 atoms, 8 bands): from 5 s (252 irreducible k-points) to 7 s (115 irreducible k-points) on 4 vCPUs, summing to 18 s.", "Together these used 34 vCPU-minutes."]}}